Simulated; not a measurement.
{"formula": "Ti5Fe4Pt", "space_group": "P4/mmm", "property": "plasma frequency and Fermi velocity", "method": {"name": "r²SCAN", "program": "The DFT code and BoltzTraP2 26.3.1", "known_error": "In our tests on 28 metals, its plasma frequencies missed the measured ones by 13% in the median and were mostly too high, most of all in the magnets Fe and FeSn, at 1.7 and 2.6 times the measured."}, "notes": ["BoltzTraP2 interpolated the bands from 2384 irreducible k-points. The sums over the Fermi surface are at 300 K, without spin–orbit coupling. The plasma frequency is Drude's, unscreened. All electrons are taken to have one mean free path λ, which isn't calculated. Correlations that make electrons heavier are left out.", "These are the figures of the magnetic order that is given, and can change much with that order.", "The remaining notes are on the crystal's structure and ground state.", "r²SCAN puts the magnetic metals Cr, Fe and Co too low in energy beside many of their compounds, so one that has been made can seem unstable, most of all where that element is among its competing phases.", "r²SCAN can give a metal moments that are too large, or that the real one lacks, and can choose the wrong order."], "caution": "The crystal's structure or ground state is in some doubt; see the notes after the results.", "values": {"plasma_frequency_eV": 4.59, "rms_fermi_velocity_1e5_m_per_s": 4.29, "resistivity_times_mean_free_path_1e-16_ohm_m2": 11.3, "lowest_plasma_frequency_eV": 3.89, "highest_plasma_frequency_eV": 4.9, "resistivity_times_mean_free_path_along_best_axis_1e-16_ohm_m2": 9.67, "resistivity_times_mean_free_path_along_worst_axis_1e-16_ohm_m2": 16.8, "spin_polarisation_of_current_percent": 61}, "structure": {"cell": {"a": 3.032, "c": 15.175}, "sites": [["Ti", "1a", 0, 0, 0], ["Ti", "2g", 0, 0, 0.1961], ["Ti", "2g", 0, 0, 0.3889], ["Fe", "2h", 0.5, 0.5, 0.0989], ["Fe", "2h", 0.5, 0.5, 0.2986], ["Pt", "1d", 0.5, 0.5, 0.5]], "relaxed_in": "r²SCAN", "starting_structure": "a calculated one from the Alexandria database"}, "ground_state": {"method": "r²SCAN", "program": "dft", "energy_above_hull_meV_per_atom": 42, "magnetic_order": "ferrimagnetic", "kind_of_order_is_decided_in_this_method": false}, "notes_on_the_results": {"notes": ["The plasma frequency is 4.90 eV in the ab plane and 3.89 along c, with a root mean square of 4.59.", "The resistivity times λ is 9.67 × 10⁻¹⁶ Ω m² in the ab plane and 16.8 along c, with a harmonic mean of 11.3.", "The mean plasma frequency is 4.12 eV for the majority spin and 2.03 eV for the minority spin, which add in squares. In these sums the two spins have 0.32 and 0.29 states per eV and atom, with root-mean-square velocities of 5.32 and 2.74 × 10⁵ m/s. With one relaxation time, the current's spin polarisation is 61%, in favour of the majority spin.", "The remaining notes are on the crystal's structure and ground state.", "The magnetic order is undecided, since the lowest states are too close to rank with confidence."]}, "run_times": {"this_property": ["r²SCAN single point with band energies, 14 runs (10 atoms, 676 k-points, spin-polarised): from 22 s (bands at 63 k-points) to 39 s (bands at 320 k-points) on 16 vCPUs (AMD EPYC), summing to 7.2 min.", "BoltzTraP2, band interpolation and Boltzmann transport, 5 runs (10 atoms): from 12 s (23 bands, 63 irreducible k-points) to 50 s (24 bands, 2,384 irreducible k-points) on 4 vCPUs (Intel Xeon), summing to 1.8 min.", "Together these used 2.0 vCPU-hours."]}}